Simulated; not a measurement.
{"formula": "La2ScAlS6", "space_group": "P2_1/c", "property": "surface energy and band edges", "of": {"face": "(1 0 -1)", "termination": "S, with S at 0.08 Å and S at 0.59 Å beneath it as cut"}, "method": {"name": "r²SCAN on a slab, with HSE06 for the band edges that are marked so", "program": "dft", "known_error": "In our tests on ten faces, ionisation energies were on average 0.4 eV off in HSE06 and 0.8 in r²SCAN, and up to 1.1 and 1.7 too low (MgO), and seven faces' affinities 0.3 and 0.4 eV off on average, and up to 0.9 and 1.2; the surface energy is untested."}, "notes": ["The cut breaks 9.0 La–S (2.89 to 3.05 Å), 3.0 Al–S (2.43 Å) and 3.0 Sc–S (2.55 Å) bonds per nm², for the two new faces together.", "The slab is bare and stoichiometric. A learned potential (PET-OMat) chose its cut and starting positions, from which r²SCAN relaxed it, with its middle held. A reconstruction may have been missed.", "The remaining notes are on the crystal's structure and ground state.", "The gap in r²SCAN is typically 20 to 30% too narrow, by our tests."], "values": {"surface_energy_J_per_m2": 0.72, "ionisation_energy_eV": 5.94, "electron_affinity_eV": 3.74, "ionisation_energy_hse06_eV": 6.29, "electron_affinity_hse06_eV": 3.48, "gap_at_face_eV": 2.2, "tensile_surface_stress_averaged_over_directions_N_per_m": 0.9, "outer_atoms_move_out_from_slab_middle_A": {"S": -0.1}}, "structure": {"cell": {"a": 6.523, "b": 7.056, "c": 11.451, "beta": 124.4}, "sites": [["La", "4e", 0.282, 0.0912, 0.752], ["Sc", "2a", 0, 0, 0], ["Al", "2d", 0.5, 0, 0.5], ["S", "4e", 0.1547, 0.0204, 0.2585], ["S", "4e", 0.2449, 0.6839, 0.0508], ["S", "4e", 0.3709, 0.1977, 0.052]], "relaxed_in": "r²SCAN", "starting_structure": "a calculated one from the Alexandria database", "slab": {"atoms": 60, "thickness_A": 19.6, "surface_cell": {"a": 7.06, "b": 9.45, "gamma": 90.0}}}, "ground_state": {"method": "r²SCAN", "program": "dft", "energy_above_hull_meV_per_atom": 28, "magnetic_order": "none"}, "run_times": {"this_property": ["The learned potential PET-OMat, first guess at the structure, which DFT may not use (20 atoms): 8 s on 4 vCPUs (AMD EPYC).", "The learned potential PET-OMat, screening and relaxations of candidate slabs, 4 runs (at most 128 atoms): from 62 s (1 face) to 6.8 min (15 faces) on 16 vCPUs, summing to 11 min.", "r²SCAN relaxation in a fixed cell, 6 runs (cell with vacuum): from 17 s (40 atoms, 6 k-points, 6 steps) to 93 s (60 atoms, 6 k-points, 7 steps) on 16 vCPUs, summing to 5.0 min.", "r²SCAN single point, 6 runs (cell with vacuum): from 10 s (40 atoms, 12 k-points) to 82 s (60 atoms, 12 k-points) on 16 vCPUs, summing to 2.8 min.", "r²SCAN single point, 6 runs: from 23 s (20 atoms, 36 k-points) to 48 s (40 atoms, 4 k-points, cell with vacuum) on 4 vCPUs (Intel Xeon), summing to 3.6 min.", "r²SCAN single point with band energies, 3 runs (60 atoms, cell with vacuum): from 43 s (12 k-points, bands at 16 k-points) to 4.0 min (12 k-points, bands at 17 k-points) on 16 vCPUs, summing to 7.4 min.", "r²SCAN single point with band energies, 2 runs (20 atoms, 24 k-points, bands at 1 k-point): 26 to 28 s each on 4 vCPUs (Intel Xeon).", "HSE06 single point with band energies (20 atoms, 24 k-points, bands at 1 k-point): 15 s on 16 vCPUs (AMD EPYC).", "HSE06 single point, 3 runs (40 atoms, 4 k-points, cell with vacuum): 28 to 84 s each on 16 vCPUs, summing to 2.9 min.", "Together these used 8.1 vCPU-hours.", "These runs were for 3 cuts of its faces together."]}}